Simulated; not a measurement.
{"material": "amorphous BaSiO₃ on SiGe", "family": "amorphous insulators on silicon, germanium and other cubic channels", "design": {"channel": "SiGe", "host": "Ba", "guest": "Si", "share": 0.5, "nitrogen": 0}, "what": "band alignment of amorphous BaSiO₃ and SiGe(001), as the mean of 10 stacks", "method": "A stack is periodic, with two abrupt interfaces on SiGe(001), and has no native oxide, interlayer, hydrogen or fixed charge. The insulator has just enough extra anions to take the electrons of the faces' cut bonds. The channel is an unstrained, ordered cell of eight atoms, and not a random alloy. The insulator was melted and quenched between the faces by the learned potential PET-MAD, with every mass set to 25 u, under restraints that keep the channel whole, its back bonds free of anions, the anions apart and the film unpolarised. Then r²SCAN relaxed it for up to about eight steps at one k-point, with the channel's inner planes held, and lined up the two sides by the potentials at their atoms. The insulator's edges are medians over 6 cells of the glass alone, which PET-MAD quenched and r²SCAN relaxed. They are from PBE0 with 1/ε∞ of exact exchange, in one snapshot of PET-MAD's zero-point and 300 K vibrations. The channel's edges are HSE06's at r²SCAN's lattice, with the valence edge raised as spin–orbit coupling raises r²SCAN's. The code is our DFT code, but for the channel's lattice and spin–orbit shift and the glass's ε∞, which are VASP's. The optical permittivity is from r²SCAN in VASP.", "check_against_measurements": {"summary": "This method failed its check, against internal photoemission from one group on 12 channels and photoemission from seven groups on silicon. Between channels, a change in the insulator's conduction edge over the channel's valence edge was 0.68 eV off (root mean square), where 0.5 was allowed and predicting no change gives 0.70. A change of insulator was 0.69 eV off for electrons, against 0.64, and 0.87 for holes, against 0.92. Without silica, both were about twice as far off as predicting no change. Against internal photoemission, the conduction edges of insulators other than silica lay 0.5 eV too low on silicon, on average, and 0.5 eV too high on germanium. Barriers for holes were 0.7 eV too high on average, and Al₂O₃'s and HfO₂'s on silicon 0.9 to 2.3 eV too high. Nine of the alloy channels weren't compared, SiGe among them. The channel's gap, which the barrier for electrons subtracts, is unchecked, as are the density, the permittivity and the bonds.", "properties": {}}, "caveats": ["The potential feels no long-range field, and it sets where the ions near the interface end up, and so the interface's dipole. Melting eight pairs again in r²SCAN moved their mean barriers by up to 0.7 eV, and the standard errors leave that out.", "A stack has a gap if r²SCAN gives it over 0.3 eV at its one k-point. The others are averaged in, and the mean is unsound if they are the majority.", "By our own rule, a cell is partly crystallised if its cations' strongest Bragg peak is over half a perfect crystal's. Glassy ones have 0.15 to 0.4 of it, and some lie between.", "The hybrid's gaps of these glasses can miss those of real films by about 2 eV either way. Silica's is 9.9 eV against a measured 8.9 (Afanas'ev and Stesmans, 2000)."], "percent_of_stacks_with_a_gap": 60.0, "channel_gap_ev": 0.881, "values": {"electron_barrier_ev": 2.45, "hole_barrier_ev": 3.574, "insulator_gap_ev": 6.904, "density_g_cm3": 3.955, "optical_permittivity": 2.656}, "standard_errors_of_sampling": {"electron_barrier_ev": 0.164, "hole_barrier_ev": 0.209, "insulator_gap_ev": 0.166, "density_g_cm3": 0.052, "optical_permittivity": 0.029}, "standard_deviation_between_stacks_ev": 0.451, "with_the_glass_edges_from": {"r2scan": {"electron_barrier_ev": 1.67, "hole_barrier_ev": 1.648}, "hse06": {"electron_barrier_ev": 1.852, "hole_barrier_ev": 2.427}, "dielectric_dependent_pbe0_at_rest": {"electron_barrier_ev": 2.539, "hole_barrier_ev": 3.614}}, "partly_crystallised_but_counted_with_the_rest": {"stacks": "0 of 10", "cells_of_the_glass": "0 of 6"}, "definitions": "The barrier for holes is the channel's valence edge less the insulator's, and that for electrons is the insulator's conduction edge less the channel's. By our own rule, the glass's valence edge passes over one filled level for every 20 anions, which in oxides usually puts it 0.2 to 0.7 eV under the highest, and with nitrogen can put it further. Its conduction edge passes over up to as many empty levels that are spread over fewer than ten atoms.", "run_times": ["r²SCAN and HSE06 on the channel's crystal in our DFT code (8 atoms): 40 s on 16 vCPUs (AMD EPYC).", "melt, quench and vibrations of the glass with PET-MAD, 6 runs (105 atoms): 1,019 to 1,570 s each on 4 vCPUs (AMD EPYC, Intel Xeon).", "r²SCAN relaxation of the glass in our DFT code, 6 runs (105 atoms): 133 to 418 s each on 16 vCPUs (AMD EPYC).", "levels of the glass in our DFT code, once with HSE06 and twice with dielectric-dependent PBE0, 6 runs (105 atoms): 228 to 705 s each on 16 vCPUs (AMD EPYC, Intel Xeon).", "melt and quench of the insulator on the channel with PET-MAD, 10 runs (224 atoms): 584 to 1,225 s each on 16 vCPUs (AMD EPYC, Intel Xeon).", "r²SCAN relaxation of the stack in our DFT code, 10 runs (224 atoms): 192 to 566 s each on 16 vCPUs (Intel Xeon)."]}